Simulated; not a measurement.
{"formula": "Ca3Ni2Pt7", "space_group": "R-3m", "property": "electric field gradients and quadrupole couplings", "method": {"name": "r²SCAN", "program": "our DFT code", "known_error": "These runs use our DFT code's usual PAW data, as the ground state did."}, "notes": ["The gradients are for atoms at rest. Vzz is the tensor's principal value of largest size. A coupling is the size of eQVzz/h, for the isotope's tabulated quadrupole moment Q (Stone, IAEA, INDC(NDS)-0833, 2021). A site's number counts its element's sites in the structure's order.", "Spin–orbit coupling is left out, which can move the gradients at and beside Pt. In our tests it moved some heavy elements' by next to nothing, and Bi's in Bi₂Se₃ by over half.", "The gradients are those of the magnetic state, whose order, uneven filling of the orbitals or slight distortion can give a site a gradient or an asymmetry that the structure's symmetry forbids. Where it makes a site's atoms differ, the largest is given. An NQR line leaves out the hyperfine field of that order, which would split it.", "The remaining notes are on the crystal's structure and ground state.", "r²SCAN can give a metal moments that are too large, or that the real one lacks, and can choose the wrong order."], "caution": "Some of these results are doubtful; see the notes after them.", "values": {"sites": {"Ca1": {"Vzz_1e21_V_per_m2": 1.88, "asymmetry": 0.0, "isotope": "43Ca", "quadrupole_coupling_size_MHz": 1.86, "highest_NQR_line_MHz": 0.398}, "Ca2": {"Vzz_1e21_V_per_m2": 0.36, "asymmetry": 0.0, "isotope": "43Ca", "quadrupole_coupling_size_MHz": 0.355, "highest_NQR_line_MHz": 0.076}, "Ni": {"Vzz_1e21_V_per_m2": 1.61, "asymmetry": 0.0, "isotope": "61Ni", "quadrupole_coupling_size_MHz": 6.31, "highest_NQR_line_MHz": 3.16}, "Pt1": {"Vzz_1e21_V_per_m2": -26.4, "asymmetry": 0.0, "Vzz_axis": "along c"}, "Pt2": {"Vzz_1e21_V_per_m2": -23.3, "asymmetry": 0.31, "Vzz_axis": "at 40° to its shortest bond (to Ni)"}}}, "structure": {"cell": {"a": 5.357, "c": 25.411}, "sites": [["Ca", "3a", 0, 0, 0], ["Ca", "6c", 0, 0, 0.1405], ["Ni", "6c", 0, 0, 0.3325], ["Pt", "3b", 0, 0, 0.5], ["Pt", "18h", 0.1657, 0.8343, 0.2541]], "relaxed_in": "r²SCAN", "starting_structure": "a calculated one from the Open Quantum Materials Database"}, "ground_state": {"method": "r²SCAN", "program": "our DFT code", "energy_above_hull_meV_per_atom": 23, "magnetic_order": "antiferromagnetic"}, "notes_on_the_results": {"notes": ["By Löwdin's projections in our DFT code, Pt1's d orbitals hold 9.05 electrons, and dxy + dx²−y² − (dxz + dyz)/2 − dz² is +0.17, with z along the axis of Vzz; Pt2's d orbitals hold 9.03 electrons, and dxy + dx²−y² − (dxz + dyz)/2 − dz² is +0.18, with z along the axis of Vzz. These counts move charge from anions to cations, so they compare only between sites with like neighbours, and to about 0.03 electron. A positive imbalance makes Vzz more positive, but uneven p orbitals, which aren't counted, often outweigh it.", "The gradient at Pt1 and Pt2 is what is left of large parts that cancel.", "The gradient at Ni is less sure than the known error says. In our repeats of gradients over 0.3 × 10²¹ V/m² that passed our other checks, our DFT code's and VASP's sizes differed by over a quarter at 17 of 48 sites of Ni, against 4% of the sites of most other elements.", "At Ca1, Ca2 and Ni, a coarser mesh of k-points may change the gradient by up to a quarter, or by 0.04 × 10²¹ V/m² where it is small.", "We haven't compared a gradient at Pt1 and Pt2 with measurement, so the known error doesn't cover it."]}, "run_times": {"this_property": ["Our DFT code, r²SCAN single point with electric field gradients (24 atoms, 432 k-points, spin-polarised): 3.3 min on 16 vCPUs (Intel Xeon).", "Our DFT code, r²SCAN single point with electric field gradients on a coarser k-mesh as a check (24 atoms, 256 k-points, spin-polarised): 2.5 min on 16 vCPUs (Intel Xeon).", "Our DFT code, r²SCAN single point (24 atoms, 256 k-points, spin-polarised): 72 s on 16 vCPUs (AMD EPYC).", "Together these used 1.8 vCPU-hours."]}}